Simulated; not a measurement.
{"formula": "La3Ni2Rh4", "space_group": "P-1", "property": "relaxed structure and formation energy", "method": {"name": "r²SCAN", "program": "dft", "known_error": "On alloys and other crystals with few anions or none in our tests, it missed measured formation enthalpies by 0.05 eV per atom and volumes by 1.5% on average. Its competing phases and elements may have used any of our builds. Put on one zero, their energies agreed within 0.13 meV per atom in nine of ten, but about one magnetic run in fifty ended in another state."}, "notes": ["A learned potential took the relaxation's first steps, and DFT finished it. No distortion of lower symmetry was looked for, except any that an order of spins or orbitals brings, so the crystal may be unstable against one.", "The hull is built from a list of measured and predicted phases of these elements, in the same method. Most of those were relaxed by a learned potential and then loosely by DFT, which in a few left the potential's cell as it was.", "In our tests the cohesive energies of 22 transition metals missed by 0.4 eV per atom on average, and a compound carries its elements' errors in proportion.", "The states at the Fermi level are averaged over about 0.1 eV.", "A label such as La1 counts that element's sites, in the structure's order.", "The formation energy is relative to double hcp La, ferromagnetic fcc Ni and fcc Rh.", "Our list of phases has no other structure of this formula, so none was compared."], "values": {"formation_energy_eV_per_atom": -0.611, "energy_above_hull_meV_per_atom": 11, "cohesive_energy_eV_per_atom": 5.37, "band_gap_eV": 0.0, "states_at_fermi_level_per_eV_per_atom": 0.59, "unenhanced_sommerfeld_coefficient_mJ_per_K2_per_mol_of_atoms": 1.38, "density_g_per_cm3": 9.79, "volume_Å3_per_atom": 17.82, "magnetic_order": "none", "dimensions_of_bonding": 3, "is_polar": false, "nearest_neighbours_Å": {"Ni–Rh": 2.59, "Ni–Ni": 2.6, "La–Rh": 2.98}, "neighbours": {"La1": "8 Rh at 3.01 to 3.20 Å, 4 Ni (1 at 3.15, 2 at 3.18 and 1 at 3.19 Å) and 4 La (1 at 3.21, 1 at 3.27 and 2 at 3.29 Å)", "La2": "9 Rh at 3.01 to 3.18 Å, 3 Ni (1 at 3.17, 1 at 3.19 and 1 at 3.20 Å) and 4 La at 3.20 to 3.30 Å", "La3": "7 Rh at 2.98 to 3.18 Å, 5 Ni at 3.00 to 3.24 Å and 4 La (1 at 3.21, 1 at 3.27 and 2 at 3.29 Å)", "Ni1 and Ni2": "2 Ni at 2.60 Å, 4 Rh at 2.60 to 2.71 Å and 6 La at 3.00 to 3.24 Å [icosahedron]", "Ni3": "6 Rh at 2.59 to 2.63 Å and 6 La at 3.15 to 3.20 Å [icosahedron]", "Rh1": "4 Ni (2 at 2.62 and 2 at 2.71 Å), 2 Rh at 2.74 Å and 6 La (2 at 3.05, 2 at 3.11 and 2 at 3.13 Å) [icosahedron]", "Rh2, Rh3 and Rh5": "2 Ni at 2.59 to 2.62 Å, 4 Rh at 2.71 to 2.75 Å and 6 La at 3.01 to 3.18 Å [icosahedron]", "Rh4": "3 Ni (1 at 2.60, 1 at 2.61 and 1 at 2.63 Å), 3 Rh (1 at 2.74 and 2 at 2.75 Å) and 6 La at 2.98 to 3.20 Å [icosahedron]"}, "lowest_mixture_of_other_formulas": [{"formula": "La2NiRh3", "space_group": "R-3m", "share_of_atoms": 0.778, "formation_energy_eV_per_atom": -0.65, "structure_is_by_analogy": true}, {"formula": "LaNi5", "space_group": "P6/mmm", "share_of_atoms": 0.111, "formation_energy_eV_per_atom": -0.235, "structure_is_from": "the Materials Project"}, {"formula": "LaRh", "space_group": "P6_3/mmc", "share_of_atoms": 0.111, "formation_energy_eV_per_atom": -0.812, "structure_is_from": "Alexandria"}], "energy_above_that_mixture_meV_per_atom": 11}, "structure": {"cell": {"a": 5.195, "b": 5.246, "c": 13.27, "alpha": 87.78, "beta": 88.66, "gamma": 62.6}, "sites": [["La", "2i", 0.1557, 0.168, 0.2092], ["La", "2i", 0.168, 0.1718, 0.4571], ["La", "2i", 0.4939, 0.5121, 0.1239], ["Ni", "1a", 0, 0, 0], ["Ni", "1d", 0.5, 0, 0], ["Ni", "2i", 0.3392, 0.3295, 0.6674], ["Rh", "1c", 0, 0.5, 0], ["Rh", "1h", 0.5, 0.5, 0.5], ["Rh", "2i", 0.1597, 0.6707, 0.3317], ["Rh", "2i", 0.186, 0.1546, 0.8366], ["Rh", "2i", 0.3388, 0.8294, 0.6674]], "relaxed_in": "r²SCAN", "before_relaxation": {"source": "a guess, made by putting other elements into another crystal's structure, and relaxing or resizing it with learned potentials", "space_group": "P-1", "cell": {"a": 5.194, "b": 5.259, "c": 13.268, "alpha": 88.04, "beta": 88.69, "gamma": 62.4}, "sites": [["La", "2i", 0.1545, 0.1689, 0.2089], ["La", "2i", 0.1665, 0.1713, 0.4573], ["La", "2i", 0.4911, 0.5105, 0.1239], ["Ni", "1a", 0, 0, 0], ["Ni", "1d", 0.5, 0, 0], ["Ni", "2i", 0.3415, 0.329, 0.6676], ["Rh", "1c", 0, 0.5, 0], ["Rh", "1h", 0.5, 0.5, 0.5], ["Rh", "2i", 0.1586, 0.6702, 0.3311], ["Rh", "2i", 0.189, 0.1533, 0.8368], ["Rh", "2i", 0.3401, 0.8296, 0.6672]]}}, "notes_on_the_results": {"notes": ["The relaxed crystal is itself among the listed phases, one built by analogy with a form of Ho₃Ni₂Ru₄.", "No lower state came from starting with parallel or opposed spins."]}, "run_times": {"relaxation_and_ground_state": ["The learned potential PET-OMat, first guess at the structure, which DFT may not use (18 atoms): 9 s on 4 vCPUs (AMD EPYC).", "r²SCAN single point, 13 runs: from 22 s (18 atoms, 128 k-points, light settings) to 3.7 min (36 atoms, 64 k-points, spin-polarised, light settings) on 16 vCPUs, summing to 14 min.", "r²SCAN relaxation (18 atoms, 140 k-points, 5 steps): 57 s on 16 vCPUs (Intel Xeon).", "r²SCAN single point with band energies (18 atoms, 192 k-points, bands at 394 k-points): 1.8 min on 16 vCPUs (Intel Xeon).", "Together these used 4.3 vCPU-hours."]}}